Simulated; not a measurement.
{"formula": "Ca2PdPt3Si4", "space_group": "P-4m2", "property": "orbital make-up of the electronic states", "method": {"name": "r²SCAN, with Löwdin's projections of the states", "program": "our DFT code", "known_error": "In our tests on 61 crystals, our DFT code and VASP agreed within 0.05 eV on a centre and 1 point on a share nine times in ten, but another choice of orbitals often changes a share by 10 to 60% of itself, and typically moves a centre by 0.1 eV, or by 0.3 for an early metal's d and 0.7 for a metal's p."}, "notes": ["Our DFT code projects the states on free atoms' orbitals, made orthogonal by Löwdin's method, and our own script averages over energy, so counts and shares are approximate.", "A shell's centre is the mean energy of the middle 80% of its filled states, over all its element's atoms, and its marks are the means around their 10% and 90% points. Its count includes its share of the bonds, so a formally empty shell has one too.", "Energies are from the Fermi level, and states are counted down to −12 eV, or −17 for Si 3p. A shell may have gaps between its marks, so its centre is a mean and needn't be a level. Weight in a distant band can pull a mark far out, and the centre too.", "Densities of states are of both spins, and are converged to about 5%, except beside narrow peaks and in dips. Those at the Fermi level are averaged over about 0.1 eV, so beside a steep edge they take in its tail.", "The rest of the states lies in shells that aren't named, such as most elements' outer s, or in no orbital, as between the atoms. Most metals' empty p shells aren't projected on, so their neighbours' counts and shares take in part of that weight.", "The empty d shell of Ca is projected on for the shares, and not for the counts.", "The d shell of Ca is wide enough to take in part of the neighbours' states, so its weight at the Fermi level can be too high.", "These states are calculated without spin–orbit coupling, which would split Pt 5d."], "values": {"filled_shells": {"Pd 4d": {"electrons_per_atom": 9.3, "centre_eV": -3.99, "lower_mark_eV": -5.9, "upper_mark_eV": -2.2}, "Pt 5d": {"electrons_per_atom": 9.0, "centre_eV": -4.45, "lower_mark_eV": -6.4, "upper_mark_eV": -2.3}, "Si 3p": {"electrons_per_atom": 3.0, "centre_eV": -3.93, "lower_mark_eV": -7.1, "upper_mark_eV": -0.5}}, "states_at_the_fermi_level_per_eV_per_atom": 0.41, "mean_states_per_eV_per_atom_in_ranges_from_the_fermi_level": {"−1.5 to 0 eV": 0.42, "−0.3 to 0 eV": 0.47, "0 to 0.3 eV": 0.37, "0 to 1.5 eV": 0.35}, "shares_at_the_fermi_level_percent": {"Si 3p": 41, "Pt 5d": 20, "Ca 3d": 17, "Pd 4d": 8, "the rest": 13}, "states_at_the_fermi_level_per_eV_per_atom_of_its_element": {"Ca 3d": 0.36, "Pd 4d": 0.35, "Pt 5d": 0.28, "Si 3p": 0.42}}, "structure": {"cell": {"a": 4.187, "c": 9.908}, "sites": [["Ca", "2g", 0, 0.5, 0.2542], ["Pd", "1a", 0, 0, 0], ["Pt", "1b", 0.5, 0.5, 0], ["Pt", "2g", 0, 0.5, 0.6261], ["Si", "1c", 0.5, 0.5, 0.5], ["Si", "1d", 0, 0, 0.5], ["Si", "2g", 0, 0.5, 0.8693]], "relaxed_in": "r²SCAN", "starting_structure": "a calculated one from the Alexandria database"}, "ground_state": {"method": "r²SCAN", "program": "our DFT code", "energy_above_hull_meV_per_atom": 0, "magnetic_order": "none"}, "notes_on_the_results": {"notes": ["Within 1.5 eV of the Fermi level the density of states, per eV and atom and averaged over about 0.1 eV, is highest (0.54) at −0.65 eV. Within 1.5 eV of the Fermi level it is lowest (0.30) at the upper end of that range."]}, "run_times": {"this_property": ["Our DFT code, r²SCAN single point with density of states, 2 runs (10 atoms, 324 k-points, 1,792-point k-mesh for the density of states): 22 to 23 s each on 16 vCPUs (AMD EPYC).", "Of these, the runs added for the analysis of the shells (methods run: r²SCAN) used 6.1 vCPU-minutes.", "Of these, the runs added for the analysis of the Fermi level (methods run: r²SCAN) used 5.9 vCPU-minutes.", "A calculation may also rest on runs that weren't added for it."]}}